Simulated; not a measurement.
{"formula": "CuAu3", "space_group": "I4/mmm", "property": "relaxed structure and formation energy", "method": {"name": "r²SCAN", "program": "our DFT code", "known_error": "On alloys and other crystals with few anions or none in our tests, it missed measured formation enthalpies by 0.05 eV per atom and volumes by 1.5% on average. Its competing phases and elements may have used any of our builds. Put on one zero, their energies agreed within 0.13 meV per atom in nine of ten, but about one magnetic run in fifty ended in another state."}, "notes": ["A learned potential took the relaxation's first steps, and DFT finished it. No distortion of lower symmetry was looked for, except any that an order of spins or orbitals brings, so the crystal may be unstable against one.", "The values with spin–orbit coupling rest on a further run, with no atom moved. All the others leave it out. In our tests on six compounds, our DFT code and VASP differed by 0.01 eV per atom on average in the coupling's effect on the formation energy.", "The hull is built from a list of measured and predicted phases of these elements, in the same method. Most of those were relaxed by a learned potential and then loosely by DFT, which in a few left the potential's cell as it was.", "In our tests the cohesive energies of 22 transition metals missed by 0.4 eV per atom on average, and a compound carries its elements' errors in proportion.", "The states at the Fermi level are averaged over about 0.1 eV.", "A label such as Au1 counts that element's sites, in the structure's order.", "The formation energy is relative to fcc Cu and fcc Au."], "structure": {"cell": {"a": 3.987, "c": 16.252}, "sites": [["Cu", "4e", 0, 0, 0.1265], ["Au", "4c", 0, 0.5, 0], ["Au", "4d", 0, 0.5, 0.25], ["Au", "4e", 0, 0, 0.3755]], "relaxed_in": "r²SCAN", "before_relaxation": {"source": "a calculated one from the Alexandria database", "space_group": "I4/mmm", "cell": {"a": 4.038, "c": 16.415}, "sites": [["Cu", "4e", 0, 0, 0.1261], ["Au", "4c", 0, 0.5, 0], ["Au", "4d", 0, 0.5, 0.25], ["Au", "4e", 0, 0, 0.3754]]}}, "values": {"formation_energy_eV_per_atom": -0.017, "energy_above_hull_meV_per_atom": 17, "cohesive_energy_eV_per_atom": 3.56, "band_gap_eV": 0.0, "states_at_fermi_level_per_eV_per_atom": 0.26, "unenhanced_sommerfeld_coefficient_mJ_per_K2_per_mol_of_atoms": 0.62, "density_g_per_cm3": 16.83, "volume_Å3_per_atom": 16.15, "magnetic_order": "none", "formation_energy_with_spin_orbit_eV_per_atom": -0.029, "band_gap_with_spin_orbit_eV": 0.0, "states_at_fermi_level_with_spin_orbit_per_eV_per_atom": 0.27, "dimensions_of_bonding": 3, "is_polar": false, "nearest_neighbours_Å": {"Au–Au": 2.82, "Cu–Au": 2.82}, "neighbours": {"Cu": "12 Au (4 at 2.82, 4 at 2.83 and 4 at 2.86 Å) [cuboctahedron]", "Au1": "8 Au (4 at 2.82 and 4 at 2.84 Å) and 4 Cu at 2.86 Å [cuboctahedron]", "Au2": "8 Au (4 at 2.82 and 4 at 2.85 Å) and 4 Cu at 2.83 Å [cuboctahedron]", "Au3": "4 Cu at 2.82 Å and 8 Au (4 at 2.84 and 4 at 2.85 Å) [cuboctahedron]"}, "shortest_distances_of_other_pairs_Å": {"Cu–Cu": 3.99}, "lowest_mixture_of_other_formulas": [{"formula": "CuAu2", "space_group": "I4/mmm", "share_of_atoms": 0.75, "formation_energy_eV_per_atom": -0.046, "structure_is_from": "Alexandria"}, {"formula": "Au", "share_of_atoms": 0.25}], "energy_above_that_mixture_meV_per_atom": 17}, "measured": ["Measured on Au3Cu (ordered L1_2, Pm-3m): band gap 0 eV (metallic, no gap).", "Measured on Au3Cu (phase not stated): formation enthalpy -16.1 kJ/mol, or -0.0417 eV/atom (298 K).", "Measured on Au3Cu (phase not stated): formation enthalpy -16.1 kJ/mol (298 K).", "Measured on CuAu3 (Pm-3m): volume 15.58 Å³/atom (diffraction).", "Measured on CuAu3 (Pm-3m): volume 15.76 Å³/atom (diffraction).", "Measured on CuAu3 (Pm-3m): volume 17.07 Å³/atom (diffraction)."], "notes_on_the_results": {"notes": ["Another structure of this formula, one from Alexandria in space group P4/mmm, lies 14 meV per atom below the crystal. That structure has a formation energy of −0.032 eV per atom and 16.0 Å³ per atom, and is listed with 4 atoms in its primitive cell. On its own mesh of k-points, that structure's gap is zero in r²SCAN.", "Another structure of this formula, a measured one (COD 1510492) in space group Pm-3m, lies 4 meV per atom below the crystal, which counts as a tie, and has nearly the same volume.", "No lower state came from starting with parallel spins."]}, "run_times": {"relaxation_and_ground_state": ["The learned potential PET-MAD, first guess at the structure, which DFT may not use (8 atoms): 10 s on 4 vCPUs (Intel Xeon).", "Our DFT code, r²SCAN single point, 5 runs (8 atoms): from 9 s (243 k-points, light settings) to 23 s (64 k-points, spin-polarised) on 4 vCPUs (Intel Xeon), summing to 84 s.", "Our DFT code, r²SCAN relaxation (8 atoms, 400 k-points, 5 steps): 34 s on 4 vCPUs (Intel Xeon).", "Our DFT code, r²SCAN relaxation (8 atoms, 675 k-points, 7 steps): 12 s on 16 vCPUs (Intel Xeon).", "Our DFT code, r²SCAN single point with band energies (8 atoms, 400 k-points, bands at 157 k-points): 43 s on 4 vCPUs (Intel Xeon).", "Our DFT code, r²SCAN single point with density of states (8 atoms, 144 k-points, 1,152-point k-mesh for the density of states): 26 s on 4 vCPUs (Intel Xeon).", "Our DFT code, r²SCAN+SOC single point with density of states (8 atoms, 144 k-points, 1,152-point k-mesh for the density of states): 17 s on 16 vCPUs (Intel Xeon).", "Together these used 21 vCPU-minutes."]}}